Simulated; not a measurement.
{"formula": "BaHfSi2O7", "space_group": "C2", "property": "band gap", "method": {"name": "HSE06, without phonons or spin–orbit coupling, but for the values that name the coupling", "program": "dft"}, "notes": ["The change that spin–orbit coupling makes to the gap is from HSE06 made self-consistent with it.", "Coordinates of k are in the reciprocal axes of the conventional cell."], "structure": {"cell": {"a": 7.177, "b": 8.806, "c": 4.706, "beta": 99.01}, "sites": [["Ba", "2a", 0, 0, 0], ["Hf", "2a", 0, 0.5934, 0], ["Si", "4c", 0.2068, 0.27, 0.4304], ["O", "2b", 0, 0.202, 0.5], ["O", "4c", 0.1473, 0.7687, 0.2733], ["O", "4c", 0.1626, 0.4291, 0.2522], ["O", "4c", 0.211, 0.6444, 0.7728]], "relaxed_in": "r²SCAN", "starting_structure": "a calculated one from the Alexandria database"}, "values": {"band_gap_eV": 6.67, "gap_type": "indirect", "valence_top_at": "zone-boundary point k = (0, 1, 0.5)", "conduction_bottom_at": "zone-boundary point k = (0, 1, 0)", "least_direct_gap_eV": 6.73, "least_direct_gap_at": "Γ", "band_gap_with_spin_orbit_eV": 6.64, "least_direct_gap_with_spin_orbit_eV": 6.73}, "ground_state": {"method": "r²SCAN", "program": "dft", "energy_above_hull_meV_per_atom": 80, "band_gap_eV": 5.48, "band_gap_with_spin_orbit_eV": 5.44, "magnetic_order": "none"}, "notes_on_the_results": {"on_the_method": {"known_error": "In our tests on 19 crystals other than halides to which it gave over 6 eV, HSE06 missed the measured gap, mostly an edge of absorption, by 0.65 eV on average, and was usually too narrow."}}, "run_times": {"this_property": ["HSE06 single point with band energies, 2 runs (11 atoms): 12 s (24 k-points, bands at 2 k-points) and 16 s (36 k-points, bands at 6 k-points) on 16 vCPUs (AMD EPYC).", "HSE06+SOC single point with band energies (11 atoms, 24 k-points, bands at 2 k-points): 66 s on 16 vCPUs (AMD EPYC).", "Together these used 25 vCPU-minutes."]}}